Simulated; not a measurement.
{"step": "CoCp(CO)* → Co(CO)* + (Cp)*", "abbreviations": {"Cp": "cyclopentadienyl, C5H5"}, "face": "Co(0001)", "about": "Part of a network of reactions for the thermal atomic layer deposition of Co on itself. The slab was cut from the crystal at rev-vdW-DF2's lattice (a = 2.478, c = 4.003 Å), and is 6.0 Å thick, with its lowest 50% of atoms held. It's a magnet in rev-vdW-DF2, with up to 1.7 μB on an atom, and the learned potentials that proposed its structures take no spin. In rev-vdW-DF2's tests of this slab with Cl, CO and an adatom, a finer k-mesh than the energies' moved an energy of adsorption by up to 0.02 eV (1.2%), a wider cell (where the site was the same) by 0.01 eV (0.7%), and more held layers by 0.02 eV (0.9%), where the percentages are of those energies' mean size. r²SCAN+rVV10 makes the clean slab a stronger magnet than rev-vdW-DF2 does (1.80 μB an atom against 1.67), and can stand apart on it: counted from CH₄ and H₂, it puts a C atom 0.67 eV higher, against at most 0.13 on the pure metals without spin.", "method": "Plane-wave PAW DFT in our DFT code. rev-vdW-DF2 made the structures and vibrations, from starts that learned potentials proposed, and r²SCAN+rVV10, optB88-vdW and RPBE are single points on those structures. optB88-vdW is close kin to rev-vdW-DF2, so their agreement shows little, and RPBE has no dispersion, so it binds large fragments too weakly. A star marks what is adsorbed. Each fragment is alone in its cell on a clean face, where a film that grows is crowded and rough. Energies are electronic, with no zero-point energy unless they say so. The slab is Co64, with its lowest 32 atoms held, in a cell of 0.85 nm² by 22.5 Å, with a dipole correction. Its k-mesh is 2×2 shifted for structures and 3×3 shifted for energies, which are extrapolated from a Gaussian smearing of 0.2 eV. Each energy had a search for lower electronic states. rev-vdW-DF2's also tested for a magnet, and the other methods have spin only where it found one. Wavenumbers are with the slab held still, so by the reduced mass the stretch of a bond to one of its atoms is too low, by up to about half where that atom is much the lighter. Reactants and products are each at their lowest found, and apart, from runs that aren't among those timed here. Atoms count as bonded within 1.22 times the sum of their covalent radii plus 0.1 Å, and hollows of different stacking aren't told apart.", "search": "The learned potential PET-MAD began 32 scans, and refined the lowest, which it also tried at 24 other places. Another learned potential climbed from 32 copies of the lowest tops. A second search began from a low pose of CoCp(CO)* that DFT had relaxed. DFT tried 3 of the lowest paths, and a lower one may exist. Moves between sites and conformers are taken to be faster than the step. One calculator jumped between all these structures, which is the likely cause of any warning on its trajectory's energy.", "known_errors": ["Against 15 barriers of small molecules on Ru, Rh, Ir and NiAl, derived from measurements (three are those of functionals that match molecular beams, one of them RPBE), the mean absolute error was 0.41 eV (46% of the mean size) in rev-vdW-DF2, 0.50 (55%) in r²SCAN+rVV10, 0.35 (39%) in optB88-vdW and 0.16 (18%) in RPBE. On average rev-vdW-DF2 put the 7 from the gas 0.56 eV (77%) too low, the 5 splittings on the surface 0.29 eV (31%) too low and the 3 recombinations 0.28 eV (22%) too high. In rev-vdW-DF2, 29 differences between them of over 0.2 eV (0.87 on average) were 58% off, and 86% had the right sign. So rev-vdW-DF2 missed our pass mark (0.2 eV and 25%, with differences under 50% off and 85% right in sign). RPBE met it. Trends between faces are barely tested. No measured case had a halogen, a precursor or a large ligand, or was on Mo or a silicide.", "In all 26 whole reactions that were checked against tabulated enthalpies (of metal halides, carbonyls and RuO₄), all four methods put the way from the gaseous precursor to the film too far uphill, by a mean 1.6 to 1.9 eV a molecule (47% to 57% of the mean size). Their spread doesn't show this error, and how it's shared among the steps is unknown.", "A random 162 steps were searched again on PET-MAD alone, about three times as hard and from another seed. In rev-vdW-DF2 its top was over 0.1 eV lower (about 14% of a typical barrier) in 24, and that much higher in 11. Only 10 of the lower ones were converged saddles that lead to the products, and those were at most 0.5 eV lower.", "As a test of the program alone, VASP made r²SCAN+rVV10 single points on the same structures for 1099 steps of smaller fragments without spin. Its barriers differed from our DFT code's by a mean 0.004 eV (0.6% of their mean size), and by at most 0.03."], "outcome": "The top is a saddle that was converged on DFT's forces, with a negative curvature along its mode. DFT relaxations from its two sides gave the structures before and after it. Those could stop at 0.05 eV/Å, so either may be a shelf and no true minimum.", "top_above_the_reactants_eV": {"rev-vdW-DF2": 0.7, "r²SCAN+rVV10": 0.73, "optB88-vdW": 0.81, "RPBE": 1.32, "range": "0.62 eV, 70% of their mean size (0.11 eV without RPBE)"}, "reaction_energy_eV": {"rev-vdW-DF2": 0.38, "r²SCAN+rVV10": 0.37, "optB88-vdW": 0.49, "RPBE": 0.93, "range": "0.56 eV, 103% of their mean size (0.12 eV without RPBE)", "signs": "agree"}, "rates": {"about": "By transition-state theory, at kT/h over the highest in free energy of the top and the two sides, with no tunnelling, diffusion or count of equivalent paths. Where two fragments meet, a constant is per site, and is to be multiplied by both coverages. The adsorbate's atoms vibrate harmonically on a rigid slab, with imaginary modes and those under 50 cm⁻¹ raised to that, which understates the entropy of what is loosely bound.", "°C": [200, 300, 400], "forward": {"rev-vdW-DF2_zero_point_change_to_the_top_eV": -0.13, "rev-vdW-DF2_prefactor_over_the_top_at_300_°C_per_s": "7.2e+12", "log10_rate_constant_per_s": {"rev-vdW-DF2": [6.7, 7.8, 8.6], "r²SCAN+rVV10": [6.4, 7.6, 8.5], "optB88-vdW": [5.5, 6.9, 7.8], "RPBE": [0.1, 2.4, 4.0], "range": [6.6, 5.4, 4.6], "range_without_RPBE": [1.2, 0.9, 0.8]}}, "backward": {"rev-vdW-DF2_zero_point_change_to_the_top_eV": -0.02, "rev-vdW-DF2_prefactor_over_the_top_at_300_°C_per_s": "1.0e+13", "log10_rate_constant_per_s": {"rev-vdW-DF2": [9.7, 10.3, 10.7], "r²SCAN+rVV10": [9.3, 10.0, 10.5], "optB88-vdW": [9.8, 10.4, 10.8], "RPBE": [9.0, 9.7, 10.3], "range": [0.8, 0.7, 0.5], "range_without_RPBE": [0.5, 0.4, 0.3]}}}, "in_rev-vdW-DF2": {"apart": {"CoCp(CO)*": "Co to 3 Co; C to 3 Co; O to 1 Co", "Co(CO)*": "Co to 3 Co; C to 3 Co", "(Cp)*": "C to 1 Co (×4); C to 2 Co"}, "along_the_path": {"before": {"eV_against_the_top_on_the_structures_mesh": -0.25, "parting_Co1–C6_Å": 2.08, "bonded": "Co to 3 Co; C to 1 Co (×5); C to 3 Co"}, "top": {"eV_against_the_top_on_the_structures_mesh": 0.0, "parting_Co1–C6_Å": 3.41, "bonded": "Co to 3 Co; C to 1 Co (×4); C to 2 Co; C to 3 Co"}, "after": {"eV_against_the_top_on_the_structures_mesh": -0.11, "parting_Co1–C6_Å": 3.99, "bonded": "Co to 3 Co; C to 1 Co (×5); C to 3 Co"}}, "at_the_top": {"bonds_to_the_slab_Å": {"Co1–Co(s)": [2.2, 2.33, 2.36], "C2–Co(s)": [2.06], "C4–Co(s)": [2.15], "C6–Co(s)": [2.08], "C8–Co(s)": [2.05], "C10–Co(s)": [2.27, 2.36], "C12–Co(s)": [1.86, 2.13, 2.13]}, "own_bonds_Å": {"C2–C4": 1.45, "C4–C6": 1.46, "C6–C8": 1.46, "C2–C10": 1.47, "C8–C10": 1.45, "Co1–C12": 1.94, "Co1–O13": 2.15, "C12–O13": 1.24}, "bader_charge_e": -0.87, "bader_charges_e": {"Co1": 0.29, "C2": -0.14, "C4": -0.14, "C6": -0.14, "C8": -0.13, "C10": -0.17, "C12": 0.36, "O13": -1.08}, "work_function_eV": {"clean": 5.21, "with_it": 4.37}, "d_band_centre_of_the_bonded_atoms_when_clean_eV": -1.39, "moment_of_the_cell_μB": {"clean": 106.89, "with_it": 105.61}, "largest_move_of_a_slab_atom_Å": 0.17, "wavenumbers_cm-1": "36 52 73 84 92 111 184 225 241 265 277 314 328 423 544 562 687 724 747 750 766 851 865 923 929 981 1011 1017 1205 1255 1261 1319 1323 1467 3000 3055 3063 3072 3087", "structure_Å": "Co1 0.00 0.00 1.73; C2 -5.29 1.68 2.01; H3 -6.27 1.38 2.40; C4 -4.12 0.85 2.04; H5 -4.12 -0.18 2.41; C6 -2.93 1.71 2.10; H7 -2.05 1.42 2.68; C8 -3.40 3.09 2.09; H9 -2.84 3.91 2.54; C10 -4.84 3.08 1.99; H11 -5.46 3.91 2.36; C12 0.04 -1.92 1.46; O13 0.04 -1.91 2.70; Co(s) -1.23 -1.00 0.03; Co(s) 1.33 -0.98 0.05; Co(s) 0.08 1.29 -0.05; Co(s) -4.93 1.11 0.06; Co(s) -2.38 1.19 0.16; Co(s) -3.66 3.38 0.08; Co(s) -6.12 3.33 0.01; Co(s) 0.05 -3.09 0.02"}}, "doubts": ["Some of these results are doubtful; see the notes after them."], "notes_on_the_results": {"doubts": ["Co(CO)* has a ligand that touches its Co only by another atom than the usual C, which is 2.40 Å away.", "On a rigid slab the saddle has no imaginary mode, so its lowest one is left out of the rates.", "The top changes the cell's moment by -1.3 μB in rev-vdW-DF2, but by +1.0 in r²SCAN+rVV10, so their magnetic states may differ."]}, "run_times": ["a search for a fragment's poses with the learned potential PET-MAD (77 atoms): 541 s on 16 vCPUs (Intel Xeon).", "a search for a step's saddles with the learned potential PET-MAD, 2 runs (77 atoms): 1,550 to 2,330 s each on 16 vCPUs (AMD EPYC, Intel Xeon).", "rev-vdW-DF2 search for a saddle and its ends in our DFT code, with the learned potential PET-MAD choosing the steps, 3 runs (77 atoms): 515 to 3,171 s each on 16 vCPUs (AMD EPYC, Intel Xeon).", "rev-vdW-DF2 relaxation of a slab in our DFT code (64 atoms): 82 s on 16 vCPUs (Intel Xeon).", "rev-vdW-DF2 single point on a slab in our DFT code, with a search for lower electronic states, 3 runs (64 to 77 atoms): 138 to 294 s each on 16 vCPUs (AMD EPYC, Intel Xeon).", "r²SCAN+rVV10 single point on a slab in our DFT code, with a search for lower electronic states, 2 runs (64 to 77 atoms): 241 to 389 s each on 16 vCPUs (AMD EPYC).", "optB88-vdW single point on a slab in our DFT code, with a search for lower electronic states, 2 runs (64 to 77 atoms): 277 to 360 s each on 16 vCPUs (Intel Xeon).", "RPBE single point on a slab in our DFT code, with a search for lower electronic states, 2 runs (64 to 77 atoms): 124 to 273 s each on 16 vCPUs (AMD EPYC, Intel Xeon).", "searches for saddles and their ends with a learned potential, and not DFT (77 atoms): 37 s on one shared H100.", "rev-vdW-DF2 force constants of an adsorbate by finite differences in our DFT code, 3 runs (77 atoms): 537 to 576 s each on 16 vCPUs (AMD EPYC)."]}